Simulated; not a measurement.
{"formula": "Zn(NH3)CO3", "space_group": "Pna2_1", "property": "point defect", "of": {"defect": "Gd on Zn's site"}, "method": {"name": "HSE06 supercell at one k-point, with the atoms held where r²SCAN+rVV10 left them after a search in PBEsol, and corrected for its size, with the 4f electrons of Gd held in the core, as many as Gd³⁺ has", "program": "VASP 6.6.1, with our DFT code for the band gap and the permittivities, and pydefect 0.10.1 for the correction", "known_error": "This sort of defect wasn't checked systematically, but donors' levels deeper than 0.1 eV were 0.3 eV from measured ones on average, and anion vacancies' 0.5 eV; any level at which the 4f shell of Gd gains or loses an electron is missing, and so is any charge that needs one."}, "notes": ["Charges from +1 to −1 were calculated, in a supercell of 72 atoms whose images lie 9.2 Å apart. There, at one mean-value k-point, away from Γ, VASP relaxed twelve defect structures with PBEsol, and then, with r²SCAN+rVV10, the best at each charge that the defect held. A relaxation stops, often at its first step in the second functional, once it is predicted to gain under 4 meV more in the first or 8 meV in the second, and that gain is counted. One that runs out of steps may have up to 50 meV left. The size correction (after Kumagai and Oba) uses a static permittivity of 4.5 to 5.2 by axis.", "This Gd has its usual valence at a charge of +1, so at −1 the last electrons may be trapped on the host's atoms beside it. Only the nearest neighbours are listed, so longer bonds may be left out.", "The remaining notes are on the crystal's structure and ground state.", "The gap in r²SCAN+rVV10 is typically 20 to 30% too narrow, by our tests."], "caution": "Some of these results are doubtful; see the notes after them.", "structure": {"cell": {"a": 9.197, "b": 7.544, "c": 5.256}, "sites": [["Zn", "4a", 0.1426, 0.1825, 0], ["C", "4a", 0.122, 0.8616, 0.2578], ["O", "4a", 0.0148, 0.1065, 0.7241], ["O", "4a", 0.1606, 0.7188, 0.3731], ["O", "4a", 0.218, 0.9687, 0.1745], ["N", "4a", 0.0607, 0.3455, 0.2605], ["H", "4a", 0.0446, 0.6304, 0.7112], ["H", "4a", 0.0612, 0.2818, 0.4321], ["H", "4a", 0.11, 0.4654, 0.2861]], "relaxed_in": "r²SCAN+rVV10", "starting_structure": "a calculated one from the Materials Project"}, "values": {"host_band_gap_eV": 5.8, "stable_charges": null, "transition_levels": [{"charges": "+1/-1", "above_valence_band_eV": null, "below_conduction_band_eV": null}]}, "ground_state": {"method": "r²SCAN+rVV10", "program": "our DFT code", "energy_above_hull_meV_per_atom": 3, "magnetic_order": "none"}, "notes_on_the_results": {"notes": ["VASP then ran HSE06 on three of the defect's structures and on the perfect cell, with the atoms held. Those are the states that were stable in r²SCAN or might become so, and the hybrid hasn't tested any other charge. The valence-band top is the perfect cell's highest level, moved by r²SCAN's step from its k-point to the true top, and the gap of 5.8 eV is HSE06's by our DFT code.", "As the Fermi level rises through the gap, the defect's charge seems to go from +1 to −1. (+1/−1) isn't settled: at a charge of 0, the study in r²SCAN, with self-interaction taken out, traps its electron, and the hybrid binds it less than that study does, and by under 0.6 eV if at all, on a structure from that study. Whatever that state's energy, the charges +1 and −1 cross 4.82 eV above the valence-band top and 0.98 eV below the conduction-band bottom, so the donor level is at least that deep. The charge of −1 may not be stable at all, since the state at a charge of 0 may lie lower.", "Counting from the valence-band top, the study from r²SCAN+rVV10's energies, in the same gap, has (+1/0) at 4.41 eV; (0/−1) unsettled at 4.93 eV. That study's energy at a charge of 0 isn't plain r²SCAN's, whose self-interaction tends to spread a carrier. The trapped electron's energy is taken from its orbital, as calculated in the same structure without that carrier. Not all of that study's levels are settled.", "At a charge of +1, it has 6 O at 2.24 to 2.57 Å and 1 N at 2.40 Å, where Zn had 3 O at 1.95 to 1.98 Å and 1 N at 1.99 Å, and lies 1.0 Å off the site, and 2 H atoms have moved 1.1 to 1.3 Å away from the defect's site. At a charge of −1, it has 5 O at 2.18 to 2.66 Å and 1 N at 2.45 Å, where Zn had 3 O at 1.95 to 1.98 Å and 1 N at 1.99 Å, and one O atom has moved 2.0 Å off its site.", "At a charge of −1, HSE06 leaves a force of 1.0 eV/Å, net of any in the perfect cell, on an atom, so that state might gain up to some tenths of an eV by relaxing. With self-interaction taken out, the study in r²SCAN traps an electron 1.39 eV from the conduction-band bottom, at a charge of 0. Methods can differ by half an eV or more on such a carrier, even on one structure.", "At a charge of −1 at least one starting structure didn't settle, or rearranged the whole cell, and is left out. The 4f electrons of Gd are held in the core, so any band edge, level or trapping that they would bring is left out.", "These further numbers aren't settled. A state at a charge of 0 isn't counted, since a carrier is bound less than in r²SCAN with its self-interaction taken out. If it is counted, then by HSE06's own states, at +1, 0 and −1, the metastable (+1/0) lies 0.35 eV below the conduction-band bottom.", "HSE06 often makes so wide a gap too narrow, by a few tenths of an eV or, in the widest, by over 2 eV, so levels may lie further from one edge or both than is given, and one just inside the true gap may be missed."]}, "run_times": {"this_property": ["Our DFT code, r²SCAN single point (36 atoms, 45 k-points): 16 s on 4 vCPUs (AMD EPYC).", "Our DFT code, r²SCAN single point (36 atoms, 120 k-points): 16 s on 16 vCPUs (AMD EPYC).", "Our DFT code, r²SCAN single point with band energies (36 atoms, 45 k-points, bands at 54 k-points): 19 s on 16 vCPUs (AMD EPYC).", "Our DFT code, r²SCAN single point with band energies (36 atoms, 45 k-points, bands at 4 k-points): 25 s on 4 vCPUs (AMD EPYC).", "Our DFT code, HSE06 single point (36 atoms, 18 k-points): 58 s on 16 vCPUs (AMD EPYC).", "Our DFT code, r²SCAN single point with band energies (36 atoms, 64 k-points, bands at 4 k-points): 11 s on 16 vCPUs (AMD EPYC).", "Our DFT code, r²SCAN DFPT Γ-point phonons, permittivity and Born charges with their ground state (36 atoms, 45 k-points, further k-points of its own for the field's response): 84 s on 16 vCPUs (AMD EPYC).", "pydefect, finite-size charge corrections, 24 runs: 2 to 5 s each on 4 vCPUs, summing to 57 s.", "Its runs, timed or not, include those on the perfect crystal, and the semilocal search for the defect's structures."]}}